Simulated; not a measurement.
{"molecule": "CoCl(tmeda)", "what": "How chloro(tetramethylethylenediamine)cobalt ionises, takes up an electron and breaks into ions, in the gas", "formula": "C6H16ClCoN2", "ligands": {"tmeda": "tetramethylethylenediamine"}, "about": "Each species is calculated as one molecule in vacuum, in its lowest form found. Molecules are chosen to fill series, and some have never been made.", "series": ["The ions of CoClₙ(tmeda), in the gas", "Ions by the loss of tmeda from CoClₙ(tmeda), in the gas"], "method": {"program": "PySCF 2.15.1, with density fitting. Our own code converges most of its orbitals, by direct minimisation, moves the atoms, and does some of its sums in a faster order.", "structures": "Relaxed in ωB97X-D3(BJ) and def2-TZVP (def2-SVP on C and H past 12 atoms), with core potentials beyond Kr, and with diffuse s and p functions for an anion. Differences of its forces gave the harmonic vibrations. Hirshfeld's charges and spins rest on spherical, spin-restricted Hartree–Fock atoms in their ground configurations, with fractional fillings.", "search": "A neutral's shapes, conformers and spins were searched with the learned potential OrbMol-v2, and then with DFT. Each ion was relaxed in its likely spins, first in def2-SVP, from the neutral's structure, from forms that the potential proposed and, with up to 8 atoms, from stretched and bent ones. It's the lowest form that any start reached, even if its bonds changed. Other isomers weren't searched for, and may lie lower. For tmeda⁺, a low form with other bonds that the search had passed over was then tried in ωB97M-V. Whatever its spin, such a further form is given only if, with the shared terms, it's over 0.05 eV below the first in ωB97M-V, and below it in another functional too.", "energies": "Differences of single points on those structures, with all electrons and scalar relativity (X2C), in x2c-TZVPPall with diffuse s, p and d functions (on H, x2c-TZVPall with a diffuse s). Each electronic state is the lowest found in ωB97X-D3(BJ), and the other methods start from it. Open shells are unrestricted, and so is a singlet where that was found to lower it. The main method is ωB97M-V, whose VV10 term is added after convergence, and B2GP-PLYP is a double hybrid. Each species has the spin that is lowest in ωB97M-V, unless all three other functionals put another lower. PBE0, and r²SCAN more so, tend to spread a hole or an extra electron too widely, which makes such ions too stable. An anion counts only if it holds its electron, in ωB97M-V and at its own structure, since the energy of one that doesn't depends on the basis.", "shared_terms": "Every method's value includes the same spin–orbit shift, from two-component X2C with Boettger's screening, in a split-valence basis, with 30% exact and 70% non-collinear Slater exchange, whose spin part is scaled where a transition metal's spin would otherwise change. In tests that scaling itself lowered a state by up to 0.14 eV (2% of an ionisation energy), and which states had it isn't recorded. The shift can also miss much of a degenerate level's lowering, which matters most in small radicals of heavy metals. Adiabatic values and thresholds are for 0 K, with the same unscaled zero-point energies. Vertical ones have none. An affinity is positive where the anion lies below the neutral.", "neutrals_whose_search_was_refined_in_PBE0-D3(BJ)_in_dft": ["CoCl(tmeda)", "Co(tmeda)", "CoCl", "tmeda"]}, "checks_against_measurements": ["On 24 measured vertical ionisation energies of transition metals' compounds (d⁰ and d¹⁰ halides and oxides, metallocenes and two carbonyls), ωB97M-V is off by a mean of 0.22 eV (2.3%), which passes the limit of 5% that was set beforehand, as do its trends. It had no case like this one, so this counts as unchecked.", "On 23 measured adiabatic ionisation energies of transition metals' compounds (small oxides, carbonyls, Cp compounds and three monofluorides), ωB97M-V is off by a mean of 0.22 eV (2.9%), which passes the limit of 5% that was set beforehand, as do its trends. It had no case like this one, so this counts as unchecked.", "On 16 measured thresholds of dissociative ionisation (of halomethanes, three hydrides and three carbonyls), ωB97M-V is off by a mean of 0.25 eV (2.1%), which passes the limit of 3% that was set beforehand, as do its trends. It had no case like this one, so this counts as unchecked.", "Vertical affinities and the other thresholds have no check of their own."], "check_of_the_search": "120 of these molecules, of up to 25 atoms, were drawn at random and calculated again from other starts, with twice the search. Of 63 main-group ones, 59 kept their ionisation energies and adiabatic affinity within 0.05 eV (about 0.5% of an ionisation energy), and in 1 a value changed by over 0.2 eV or only one search found the ion. Of 57 with a transition metal, 54 kept their ionisation energies and adiabatic affinity within 0.05 eV (about 0.5% of an ionisation energy), and in none a value changed by over 0.2 eV or only one search found the ion.", "check_in_a_second_code": "Psi4 1.11 repeated ωB97M-V's single points for 56 small molecules drawn at random, from its own first guess and with no search for the electronic state. Of 99 adiabatic ionisation energies and affinities, 88 agree within 0.02 eV (about 0.2% of an ionisation energy, or 1% of an affinity), and 9 differ by over 0.1 eV. In 8 of those Psi4's total energies are the higher, as they would be if it stopped in a higher state. The median difference is 0.3 meV. ", "doubts": ["Some of these results are doubtful; see the notes after them."], "ionisation": {"vertical_ionisation_energy": {"eV": {"ωB97M-V": 5.67, "PBE0-D3(BJ)": 5.52, "r²SCAN-D4": 5.72, "B2GP-PLYP-D3(BJ)": 5.89}, "agreement": "They agree on its sign, and span 0.37 eV (7% of ωB97M-V's).", "of_which_eV": {"spin–orbit": 0.0}}, "adiabatic_ionisation_energy": {"eV": {"ωB97M-V": 5.49, "PBE0-D3(BJ)": 5.35, "r²SCAN-D4": 5.51, "B2GP-PLYP-D3(BJ)": 5.7}, "agreement": "They agree on its sign, and span 0.35 eV (6% of ωB97M-V's).", "of_which_eV": {"zero-point": 0.04, "spin–orbit": 0.0}}, "the_ion's_relaxation_from_the_neutral's_structure_in_ωB97M-V_eV": -0.21, "the_orbital_that_is_emptied_in_ωB97M-V": {"percent_on": {"Co 3d": 93}, "rms_radius_Å": 0.9, "without_that_electron_it_is_a": "quartet"}}, "attachment": {"notes": ["At the neutral's structure, CoCl(tmeda)⁻ isn't bound in these calculations, so no vertical affinity is given.", "The lowest form found of CoCl(tmeda)⁻ doesn't hold its electron in ωB97M-V.", "With its dipole of 9.0 D in ωB97M-V, the neutral probably does hold an electron at its own structure, in a diffuse orbital, by up to a few tenths of an eV."]}, "breaking": {"a_threshold_is": "The least energy that an electron has to bring, for two parts at rest in their lowest forms. An ion can appear later than that, since no barrier or rate of breaking is calculated, and attachment happens only at the molecule's resonances, which aren't calculated either. A negative threshold means that the step gives out energy. To break a bond into neutrals or an ion pair, an electron usually has to excite the molecule first, which can take several eV more than the energy given. Only the breaks that are listed were calculated, and another, such as one within a ligand or the loss of H2 or HX, may need less.", "breaks": [{"parts": [{"species": "Co(tmeda)", "name": "(tetramethylethylenediamine)cobalt", "spins": {"Co(tmeda)": "quartet", "Co(tmeda)⁺": "triplet", "Co(tmeda)⁻": "triplet"}, "in_ωB97M-V_eV": {"adiabatic ionisation energy": 4.28, "adiabatic electron affinity, to Co(tmeda)⁻ (as loosely held pieces)": 0.16}, "notes": ["Co(tmeda)⁻ has 2 stretched or broken Co–N bonds (4.63, 5.27 Å). Without the long bonds, its pieces are Co (Hirshfeld charge -0.81) and C6H16N2 (Hirshfeld charge -0.19)."]}, {"species": "Cl", "name": "chlorine atom", "spins": {"Cl": "doublet", "Cl⁺": "triplet", "Cl⁻": "singlet"}, "in_ωB97M-V_eV": {"adiabatic ionisation energy": 12.99, "adiabatic electron affinity": 3.59}}], "thresholds": [{"bond dissociation energy at 0 K": "CoCl(tmeda) → Co(tmeda) + Cl", "eV": {"ωB97M-V": 5.22, "PBE0-D3(BJ)": 5.05, "r²SCAN-D4": 5.12, "B2GP-PLYP-D3(BJ)": 5.6}, "agreement": "They agree on its sign, and span 0.55 eV (11% of ωB97M-V's).", "of_which_eV": {"zero-point": -0.05, "spin–orbit": -0.04}}, {"dissociative ionisation": "e⁻ + CoCl(tmeda) → Co(tmeda)⁺ + Cl + 2 e⁻", "eV": {"ωB97M-V": 9.49, "PBE0-D3(BJ)": 9.42, "r²SCAN-D4": 9.71, "B2GP-PLYP-D3(BJ)": 9.43}, "agreement": "They agree on its sign, and span 0.29 eV (3% of ωB97M-V's).", "of_which_eV": {"zero-point": 0.0, "spin–orbit": -0.04}, "dissociation_energy_of_CoCl(tmeda)⁺_into_these_in_ωB97M-V_eV": 4.0}, {"dissociative ionisation": "e⁻ + CoCl(tmeda) → Co(tmeda) + Cl⁺ + 2 e⁻", "eV": {"ωB97M-V": 18.2, "PBE0-D3(BJ)": 18.02, "r²SCAN-D4": 18.15, "B2GP-PLYP-D3(BJ)": 18.49}, "agreement": "They agree on its sign, and span 0.47 eV (3% of ωB97M-V's).", "of_which_eV": {"zero-point": -0.05, "spin–orbit": -0.02}, "dissociation_energy_of_CoCl(tmeda)⁺_into_these_in_ωB97M-V_eV": 12.71}, {"dissociative attachment": "e⁻ + CoCl(tmeda) → Co(tmeda)⁻ (as loosely held pieces) + Cl", "eV": {"ωB97M-V": 5.05, "PBE0-D3(BJ)": 4.87, "r²SCAN-D4": 5.09, "B2GP-PLYP-D3(BJ)": 5.13}, "agreement": "They agree on its sign, and span 0.26 eV (5% of ωB97M-V's).", "of_which_eV": {"zero-point": -0.12, "spin–orbit": -0.04}}, {"dissociative attachment": "e⁻ + CoCl(tmeda) → Co(tmeda) + Cl⁻", "eV": {"ωB97M-V": 1.63, "PBE0-D3(BJ)": 1.53, "r²SCAN-D4": 1.55, "B2GP-PLYP-D3(BJ)": 2.09}, "agreement": "They agree on its sign, and span 0.56 eV (34% of ωB97M-V's).", "of_which_eV": {"zero-point": -0.05, "spin–orbit": 0.0}}, {"ion pair": "e⁻ + CoCl(tmeda) → Co(tmeda)⁺ + Cl⁻ + e⁻", "eV": {"ωB97M-V": 5.91, "PBE0-D3(BJ)": 5.9, "r²SCAN-D4": 6.14, "B2GP-PLYP-D3(BJ)": 5.92}, "agreement": "They agree on its sign, and span 0.24 eV (4% of ωB97M-V's).", "of_which_eV": {"zero-point": 0.0, "spin–orbit": 0.0}}]}, {"parts": [{"species": "CoCl", "name": "cobalt monochloride", "spins": {"CoCl": "triplet", "CoCl⁺": "quartet", "CoCl⁻": "quartet"}, "in_ωB97M-V_eV": {"adiabatic ionisation energy": 8.75, "adiabatic electron affinity": 1.36}}, {"species": "tmeda", "name": "tetramethylethylenediamine", "spins": {"tmeda": "singlet", "tmeda⁺": "doublet"}, "in_ωB97M-V_eV": {"adiabatic ionisation energy": 7.19}, "notes": ["No form of tmeda⁻ was found that holds its electron and lies less than 1 eV above tmeda, in ωB97X-D3(BJ) and without zero-point energy."]}], "thresholds": [{"bond dissociation energy at 0 K": "CoCl(tmeda) → CoCl + tmeda", "eV": {"ωB97M-V": 2.14, "PBE0-D3(BJ)": 2.15, "r²SCAN-D4": 2.34, "B2GP-PLYP-D3(BJ)": 3.01}, "agreement": "They agree on its sign, and span 0.87 eV (41% of ωB97M-V's).", "of_which_eV": {"zero-point": -0.08, "spin–orbit": -0.09}}, {"dissociative ionisation": "e⁻ + CoCl(tmeda) → CoCl⁺ + tmeda + 2 e⁻", "eV": {"ωB97M-V": 10.88, "PBE0-D3(BJ)": 10.73, "r²SCAN-D4": 11.04, "B2GP-PLYP-D3(BJ)": 11.26}, "agreement": "They agree on its sign, and span 0.53 eV (5% of ωB97M-V's).", "of_which_eV": {"zero-point": -0.08, "spin–orbit": 0.0}, "dissociation_energy_of_CoCl(tmeda)⁺_into_these_in_ωB97M-V_eV": 5.39}, {"dissociative ionisation": "e⁻ + CoCl(tmeda) → CoCl + tmeda⁺ + 2 e⁻", "eV": {"ωB97M-V": 9.32, "PBE0-D3(BJ)": 8.94, "r²SCAN-D4": 8.94, "B2GP-PLYP-D3(BJ)": 9.96}, "agreement": "They agree on its sign, and span 1.02 eV (11% of ωB97M-V's).", "of_which_eV": {"zero-point": -0.11, "spin–orbit": -0.09}, "dissociation_energy_of_CoCl(tmeda)⁺_into_these_in_ωB97M-V_eV": 3.83}, {"dissociative attachment": "e⁻ + CoCl(tmeda) → CoCl⁻ + tmeda", "eV": {"ωB97M-V": 0.78, "PBE0-D3(BJ)": 0.68, "r²SCAN-D4": 0.78, "B2GP-PLYP-D3(BJ)": 1.3}, "agreement": "They agree on its sign, and span 0.62 eV (79% of ωB97M-V's).", "of_which_eV": {"zero-point": -0.09, "spin–orbit": 0.0}}, {"ion pair": "e⁻ + CoCl(tmeda) → CoCl⁻ + tmeda⁺ + e⁻", "eV": {"ωB97M-V": 7.97, "PBE0-D3(BJ)": 7.47, "r²SCAN-D4": 7.37, "B2GP-PLYP-D3(BJ)": 8.26}, "agreement": "They agree on its sign, and span 0.89 eV (11% of ωB97M-V's).", "of_which_eV": {"zero-point": -0.12, "spin–orbit": 0.0}}]}], "notes": ["In ωB97M-V the lowest dissociative ionisation here is e⁻ + CoCl(tmeda) → CoCl + tmeda⁺ + 2 e⁻, at 9.32 eV. Another is lower in B2GP-PLYP-D3(BJ).", "In ωB97M-V the lowest dissociative attachment here is e⁻ + CoCl(tmeda) → CoCl⁻ + tmeda, at 0.78 eV. It's the lowest in the other methods too."]}, "structures": [{"species": "CoCl(tmeda)", "spin": "triplet", "⟨S²⟩_in_ωB97M-V": 2.02, "spins_relaxed": ["singlet", "triplet"], "in_ωB97X-D3(BJ)": {"parts": [{"part": "Co", "count": 1, "Hirshfeld_charge_e": -0.02, "Hirshfeld_spin": 1.91}, {"part": "Cl", "count": 1, "distances_Å": {"Co–Cl": 2.166}, "Hirshfeld_charge_e": -0.41, "Hirshfeld_spin": 0.05}, {"part": "tmeda", "count": 1, "distances_Å": {"Co–N": [2.106, 2.192]}, "Hirshfeld_charge_e": 0.43, "Hirshfeld_spin": 0.04}], "angles_degrees": {"Cl–Co–N": [112, 163], "N–Co–N": [83]}, "zero_point_energy_eV": 6.215, "atoms_Å": "Co 0.000 0.000 0.000; Cl -1.464 -1.538 0.429; C 2.355 -1.482 1.185; N 1.750 -0.155 1.311; C 1.224 0.032 2.666; C 2.664 0.919 0.914; C 1.881 2.150 0.470; N 0.895 1.817 -0.577; C 1.553 1.569 -1.871; C -0.079 2.907 -0.723; H 1.591 -2.241 1.402; H 2.700 -1.636 0.152; H 3.213 -1.613 1.875; H 0.456 -0.730 2.856; H 0.744 1.016 2.757; H 2.027 -0.048 3.427; H 3.359 1.196 1.731; H 3.283 0.551 0.084; H 2.576 2.938 0.119; H 1.325 2.564 1.323; H 2.236 0.713 -1.799; H 2.124 2.458 -2.204; H 0.791 1.331 -2.625; H -0.606 3.060 0.229; H -0.820 2.634 -1.486; H 0.416 3.852 -1.021"}}, {"species": "CoCl(tmeda)⁺", "spin": "quartet", "⟨S²⟩_in_ωB97M-V": 3.76, "spins_relaxed": ["doublet", "quartet"], "starts_relaxed": {"by the learned potential": 44, "by DFT": 4}, "in_ωB97X-D3(BJ)": {"parts": [{"part": "Co", "count": 1, "Hirshfeld_charge_e": 0.4, "Hirshfeld_spin": 2.66}, {"part": "Cl", "count": 1, "distances_Å": {"Co–Cl": 2.099}, "Hirshfeld_charge_e": -0.22, "Hirshfeld_spin": 0.17}, {"part": "tmeda", "count": 1, "distances_Å": {"Co–N": [2.043, 2.048]}, "Hirshfeld_charge_e": 0.82, "Hirshfeld_spin": 0.17}], "angles_degrees": {"Cl–Co–N": [135, 136], "N–Co–N": [89]}, "zero_point_energy_eV": 6.254, "atoms_Å": "Co 0.000 0.000 0.000; Cl 0.679 1.282 1.516; C -1.261 -2.442 0.758; N -0.197 -2.024 -0.190; C 1.048 -2.775 0.097; C -0.623 -2.213 -1.604; C -1.587 -1.111 -2.032; N -1.002 0.233 -1.771; C -2.060 1.268 -1.683; C -0.023 0.608 -2.821; H -2.180 -1.863 0.589; H -1.488 -3.514 0.634; H -0.921 -2.260 1.786; H 1.353 -2.586 1.135; H 1.848 -2.437 -0.576; H 0.889 -3.857 -0.043; H 0.282 -2.196 -2.229; H -1.090 -3.203 -1.737; H -2.527 -1.182 -1.467; H -1.842 -1.220 -3.099; H -2.759 1.019 -0.873; H -1.597 2.240 -1.462; H -2.614 1.337 -2.633; H 0.779 -0.140 -2.886; H -0.521 0.683 -3.802; H 0.424 1.580 -2.570"}}], "notes_on_the_results": {"doubts": ["The double hybrid lies 0.66 eV outside the other functionals' range for CoCl(tmeda) → CoCl + tmeda (and over 0.6 eV for 1 more threshold). Either side may be wrong, as where one determinant describes a species badly.", "The methods disagree on the spin of Co(tmeda): the doublet is lower in B2GP-PLYP-D3(BJ), by up to 0.25 eV. The relaxed Co(tmeda) is taken as the quartet in every method.", "In B2GP-PLYP-D3(BJ), Co(tmeda) slid away from the electronic state that it started in.", "In the reference determinant of B2GP-PLYP-D3(BJ), CoCl is a mixture of spins (⟨S²⟩ is 2.89, against 2.00 for a pure triplet), which makes B2GP-PLYP-D3(BJ) less sure.", "In B2GP-PLYP-D3(BJ), CoCl slid away from the electronic state that it started in.", "In ωB97M-V, CoCl(tmeda)⁺ at the neutral's structure slid away from the electronic state that it started in."]}, "run_times": ["ωB97X-D3(BJ) relaxations of a neutral species, with its vibrations, and its single points in four functionals and with spin–orbit coupling, and its ions at that structure, its Hartree–Fock orbitals and its dipole in small fields, in PySCF (26 atoms): 4,186 s on 16 vCPUs (AMD EPYC).", "search over the ions' shapes, conformers and spins, with the learned potential OrbMol-v2, 3 runs (24 to 26 atoms): 161 to 220 s each on 4 vCPUs (AMD EPYC, Intel Xeon).", "ωB97X-D3(BJ) relaxations of a cation, with its vibrations, and its single points in four functionals and with spin–orbit coupling, in PySCF (26 atoms): 2,415 s on 16 vCPUs (AMD EPYC).", "ωB97X-D3(BJ) relaxations of an anion, in PySCF (26 atoms): 5,524 s on 16 vCPUs (AMD EPYC).", "ωB97X-D3(BJ) relaxations of a neutral species, with its vibrations, and its single points in four functionals and with spin–orbit coupling, and its ions at that structure, its Hartree–Fock orbitals and its dipole in small fields, in PySCF, 2 runs (24 to 25 atoms): 920 to 6,021 s each on 8 vCPUs (AMD EPYC).", "ωB97X-D3(BJ) relaxations of a cation, with its vibrations, and its single points in four functionals and with spin–orbit coupling, in PySCF, 3 runs (24 to 25 atoms): 531 to 2,945 s each on 8 vCPUs (AMD EPYC).", "ωB97X-D3(BJ) relaxations of an anion, with its vibrations, and its single points in four functionals and with spin–orbit coupling, in PySCF (25 atoms): 8,571 s on 8 vCPUs (AMD EPYC).", "ωB97X-D3(BJ) relaxations of a neutral species, with its vibrations, and its single points in four functionals and with spin–orbit coupling, and its ions at that structure, its Hartree–Fock orbitals and its dipole in small fields, in PySCF, 2 runs (1 to 2 atoms): 20 to 399 s each on 4 vCPUs (AMD EPYC).", "ωB97X-D3(BJ) relaxations of a cation, with its vibrations, and its single points in four functionals and with spin–orbit coupling, in PySCF, 2 runs (1 to 2 atoms): 14 to 114 s each on 4 vCPUs (AMD EPYC).", "ωB97X-D3(BJ) relaxations of an anion, with its vibrations, and its single points in four functionals and with spin–orbit coupling, in PySCF, 2 runs (1 to 2 atoms): 13 to 199 s each on 4 vCPUs (AMD EPYC).", "ωB97X-D3(BJ) relaxations of an anion, in PySCF (24 atoms): 140 s on 8 vCPUs (AMD EPYC).", "a repeat of a neutral's Hartree–Fock orbitals, in PySCF (26 atoms): 54 s on 16 vCPUs (Intel Xeon)."]}